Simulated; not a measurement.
{"formula": "VCu3Au12", "space_group": "P4/mmm", "property": "Bader charges", "method": {"name": "r²SCAN, with Bader's analysis of the density", "program": "our DFT code", "known_error": "In our tests on over 100 crystals, our DFT code's and VASP's mean charges of an element differed by 0.01 e in the median, and by about 0.3 e at most, in perchlorates, where our DFT code's match a calculation with all the electrons."}, "notes": ["Sites are numbered by element in the order of the structure's list, and are given only where an element's atoms differ by 0.05 e or more.", "A Bader charge is not an oxidation state: in a salt it's usually smaller, and in an alloy it also counts how the atoms share the space.", "Our own script averages the atoms' charges, and gives any maximum of the density on a bond between two like atoms of a non-metal or metalloid to those atoms.", "Electrons between the atoms, as in an electride, count as an atom's unless the density has a maximum there.", "The values leave out spin–orbit coupling.", "The remaining notes are on the crystal's structure and ground state.", "r²SCAN can give a metal moments that are too large, or that the real one lacks, and can choose the wrong order."], "values": {"mean_charges_e": {"V": 1.24, "Cu": 0.42, "Au": -0.21}, "charges_of_unlike_sites_e": {"Au1": -0.39, "Au2": -0.14, "Au3": -0.15, "Au4": -0.27, "Au5": -0.14}, "mean_basin_volumes_Å3": {"V": 10.8, "Cu": 11.6, "Au": 18.0}}, "structure": {"cell": {"a": 4.044, "c": 16.008}, "sites": [["V", "1a", 0, 0, 0], ["Cu", "1b", 0, 0, 0.5], ["Cu", "2g", 0, 0, 0.2539], ["Au", "1c", 0.5, 0.5, 0], ["Au", "1d", 0.5, 0.5, 0.5], ["Au", "2h", 0.5, 0.5, 0.2524], ["Au", "4i", 0, 0.5, 0.1278], ["Au", "4i", 0, 0.5, 0.3763]], "relaxed_in": "r²SCAN", "starting_structure": "a calculated one from the Alexandria database"}, "ground_state": {"method": "r²SCAN", "program": "our DFT code", "energy_above_hull_meV_per_atom": 42, "magnetic_order": "antiferromagnetic"}, "run_times": {"this_property": ["Our DFT code, r²SCAN single point with Bader charges (32 atoms, 576 k-points, spin-polarised): 7.2 min on 16 vCPUs (Intel Xeon)."]}}